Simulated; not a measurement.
{"series": "A metal's adatom takes a ligand from the terrace and desorbs (the metal and its face: Ru on Ru(10-10); the element that it takes: F; the atoms of that element that it already has: 1; the atoms of that element on the cell's terrace: 4)", "what_changes": "its other ligands, which are O atoms", "about": "These values are gathered from the members' own records, and the series may have further members that aren't given here. A pair of members is compared in the methods that have both. The methods disagree on it if two put it in opposite orders, each by more than any stated margin, and it's otherwise too close to tell if one is within that margin. Signs are counted likewise. A percentage is null where the mean size is within the margin. Agreement between methods doesn't show that they're right.", "quantities": [{"quantity": "the barrier to the ligand's uptake, from the lowest earlier minimum, in eV", "methods_and_checks": ["Plane-wave PAW DFT on slabs in the DFT code, with no zero-point terms. A learned potential proposed the structures, r²SCAN+rVV10 converged them, and any other method is a single point on those. This sort of step hasn't been checked against measurements. In a related check of 14 measured bonds of H, O, Cl and I atoms to metals, r²SCAN+rVV10 overbound by a mean 12% (28% in the four with a halogen), where RPBE erred by 5%. The methods' agreement is therefore also counted without them. Each member's path starts from just one arrangement. So a difference of several tenths of an eV, or as much as a barrier itself, may only reflect the side from which the ligand comes, or a missed path."], "agreement": {"margin": 0.03, "rev-vdW-DF2 against r²SCAN+rVV10": {"on_each_pair's_order": {"agree": 1, "disagree": 0}, "mean_difference": 0.1, "mean_absolute_difference_as_percent_of_the_mean_size": 40.7}, "RPBE against r²SCAN+rVV10": {"on_each_pair's_order": {"agree": 1, "disagree": 0}, "mean_difference": 0.12, "mean_absolute_difference_as_percent_of_the_mean_size": 51.9}}}, {"quantity": "the reaction energy of the ligand's uptake, to the lowest adsorbed product found, in eV"}, {"quantity": "the desorption energy of the lowest adsorbed product found, in eV"}, {"quantity": "the reaction energy, to the product in the gas, in eV", "methods_and_checks": ["Plane-wave PAW DFT on slabs in the DFT code, with no zero-point terms. A learned potential proposed the structures, r²SCAN+rVV10 converged them, and any other method is a single point on those. This sort of step hasn't been checked against measurements. In a related check of 14 measured bonds of H, O, Cl and I atoms to metals, r²SCAN+rVV10 overbound by a mean 12% (28% in the four with a halogen), where RPBE erred by 5%. The methods' agreement is therefore also counted without them."], "agreement": {"margin": 0.03, "rev-vdW-DF2 against r²SCAN+rVV10": {"on_each_pair's_order": {"agree": 1, "disagree": 0}, "mean_difference": -0.14, "mean_absolute_difference_as_percent_of_the_mean_size": 10.2}, "RPBE against r²SCAN+rVV10": {"on_each_pair's_order": {"agree": 1, "disagree": 0}, "mean_difference": -1.7, "mean_absolute_difference_as_percent_of_the_mean_size": 31.4}}}]}